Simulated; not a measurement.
{"formula": "BaPt2S4", "space_group": "P2_1/m", "property": "band gap", "method": {"name": "HSE06, without phonons or spin–orbit coupling, but for the values that name the coupling", "program": "dft", "known_error": "In our tests on nine compounds of Pd, Pt or Ir without moments, none an oxide, fluoride or chloride, HSE06 missed the measured gap by 0.3 eV on average, either way."}, "notes": ["HSE06's band edges were sought on its k-mesh, at points where the ground state's bands lie at or near their edges, and where its own levels pointed to a narrower gap. So a place that symmetry doesn't fix is usually taken from those bands, and is only rough.", "The change that spin–orbit coupling makes to the gap is from HSE06 made self-consistent with it.", "Coordinates of k are in the reciprocal axes of the conventional cell."], "structure": {"cell": {"a": 6.868, "b": 6.919, "c": 7.087, "beta": 109.72}, "sites": [["Ba", "2e", 0.2799, 0.25, 0.4939], ["Pt", "2a", 0, 0, 0], ["Pt", "2e", 0.5094, 0.25, 0.005], ["S", "2e", 0.0162, 0.25, 0.7861], ["S", "2e", 0.7877, 0.25, 0.5028], ["S", "4f", 0.3605, 0.0037, 0.1334]], "relaxed_in": "r²SCAN", "starting_structure": "a guess, made by putting other elements into another crystal's structure, and relaxing or resizing it with learned potentials"}, "values": {"band_gap_eV": 2.12, "gap_type": "indirect", "valence_top_at": "near k = (0.26, 0.31, 0.14)", "conduction_bottom_at": "zone-boundary point k = (0.5, 0, −0.5)", "least_direct_gap_eV": 2.31, "least_direct_gap_at": "near k = (0.47, 0, −0.35)", "band_gap_with_spin_orbit_eV": 2.13, "least_direct_gap_with_spin_orbit_eV": 2.27}, "ground_state": {"method": "r²SCAN", "program": "dft", "energy_above_hull_meV_per_atom": 0, "band_gap_eV": 1.42, "band_gap_with_spin_orbit_eV": 1.42, "magnetic_order": "none"}, "run_times": {"this_property": ["HSE06 single point with band energies, 2 runs (14 atoms): 19 s (12 k-points, bands at 3 k-points) and 35 s (48 k-points, bands at 7 k-points) on 16 vCPUs (AMD EPYC).", "HSE06+SOC single point with band energies (14 atoms, 12 k-points, bands at 3 k-points): 2.0 min on 16 vCPUs (AMD EPYC).", "Together these used 46 vCPU-minutes."]}}